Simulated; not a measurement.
{"fragment": "Zr(CH2)", "formula": "ZrCH2", "face": "D0₂₃-ZrAl₃(110)", "about": "Part of a network of reactions for the thermal atomic layer deposition of ZrAl3 on itself. The slab was cut from the crystal at rev-vdW-DF2's lattice (a = 4.007, c = 17.296 Å), and is 8.6 Å thick, with its lowest 57% of atoms held and Al outermost. In rev-vdW-DF2 it had the lowest surface energy of 26 endings of 5 low-index faces that aren't polar, each in its smallest cell, at chemical potentials midway between those of the film's equilibria with its two neighbouring solids. In rev-vdW-DF2's tests of this slab with Cl, CO and an adatom, a finer k-mesh than the energies' moved an energy of adsorption by up to 0.03 eV (1.9%), a wider cell (where the site was the same) by 0.01 eV (0.7%), and more held layers by 0.05 eV (3.6%), where the percentages are of those energies' mean size. The film is taken to be this form of the crystal, though it may grow in another, or be amorphous.", "method": "Plane-wave PAW DFT. rev-vdW-DF2 made the structures and vibrations, from starts that learned potentials proposed, and r²SCAN+rVV10, optB88-vdW and RPBE are single points on those structures. optB88-vdW is close kin to rev-vdW-DF2, so their agreement shows little, and RPBE has no dispersion, so it binds large fragments too weakly. A star marks what is adsorbed. Each fragment is alone in its cell on a clean face, where a film that grows is crowded and rough. Energies are electronic, with no zero-point energy unless they say so. The slab is Al66Zr18, with its lowest 48 atoms held, in a cell of 1.47 nm² by 25 Å, with a dipole correction. Its k-mesh is 2×2 shifted for structures and 3×3 shifted for energies, which are extrapolated from a Gaussian smearing of 0.2 eV. Each energy had a search for lower electronic states. rev-vdW-DF2's also tested for a magnet, and the other methods have spin only where it found one. Free molecules and solids were relaxed in rev-vdW-DF2 too, in cells and meshes of their own, and each method has one cutoff for them and the slab. Atoms count as bonded within 1.22 times the sum of their covalent radii plus 0.1 Å, and hollows of different stacking aren't told apart. Wavenumbers are with the slab held still, so by the reduced mass the stretch of a bond to one of its atoms is too low, by up to about half where that atom is much the lighter.", "search": "The learned potential PET-MAD relaxed 40 starts, which were made by docking it at random sites. It then tried 16 changes to the lowest. Another learned potential relaxed 96 more starts. DFT relaxed 5 of the proposed structures.", "known_errors": ["Against 9 binding energies of H, O and small molecules on Ru, Rh and Ir, derived from measurements, the mean absolute error was 0.33 eV (29% of the mean size) in rev-vdW-DF2, 0.49 (43%) in r²SCAN+rVV10, 0.33 (29%) in optB88-vdW and 0.29 (25%) in RPBE. In rev-vdW-DF2, all of them were too strong. RPBE's error is mostly that of NH₃ and two alkanes, which it binds too weakly or not at all. In rev-vdW-DF2, 7 differences between them of over 0.2 eV (0.61 on average) were 25% off, and 100% had the right sign. So rev-vdW-DF2 missed our pass mark (0.2 eV and 25%, with differences under 50% off and 85% right in sign). Trends between faces are barely tested. No measured case had a halogen, a precursor or a large ligand, or was on Mo or a compound.", "In all 26 whole reactions that were checked against tabulated enthalpies (of metal halides, carbonyls and RuO₄), all four methods put the way from the gaseous precursor to the film too far uphill, by a mean 1.6 to 1.9 eV a molecule (47% to 57% of the mean size). Their spread doesn't show this error, and how it's shared among the steps is unknown.", "A random 75 early fragments were searched again, about three times as hard and from another seed. In rev-vdW-DF2 that found a state over 0.1 eV lower (3% of a mean formation energy) in 6 of them, by at most 0.8 eV. The larger ones among them had had about 50 to 65 starts on PET-MAD, where later ones have 112."], "formation_energy_eV": {"reaction": "Zr(solid) + CH4(g) → Zr(CH2)* + H2(g)", "rev-vdW-DF2": 0.88, "r²SCAN+rVV10": 0.8, "optB88-vdW": 0.89, "RPBE": 1.11, "range": "0.31 eV, 34% of their mean size (0.09 eV without RPBE)", "signs": "agree"}, "in_rev-vdW-DF2": {"bonded": "Zr to 5 Al and 2 Zr; C to 2 Al", "bonds_to_the_slab_Å": {"Zr1–Al(s)": [2.62, 2.82, 2.83, 2.94, 2.94], "Zr1–Zr(s)": [3.68, 3.69], "C2–Al(s)": [2.12, 2.12]}, "own_bonds_Å": {"Zr1–C2": 2.23, "Zr1–H3": 2.24, "C2–H3": 1.13, "C2–H4": 1.1}, "bader_charge_e": -0.58, "bader_charges_e": {"Zr1": 0.83, "C2": -1.41, "H3": -0.05, "H4": 0.06}, "work_function_eV": {"clean": 4.21, "with_it": 3.8}, "d_band_centre_of_the_bonded_atoms_when_clean_eV": 1.24, "largest_move_of_a_slab_atom_Å": 0.49, "wavenumbers_cm-1": "96 148 179 304 333 486 581 590 704 1348 2660 2990", "poses_and_their_eV_above_it_on_the_structures_mesh": [["Zr to 5 Al and 2 Zr; C to 2 Al", 0.0], ["Zr to 5 Al and 2 Zr; C to 2 Al", 0.29], ["Zr to 5 Al and 1 Zr; C to 1 Al", 0.32], ["Zr to 5 Al; C to 1 Al", 0.34], ["Zr to 5 Al and 1 Zr; C to 2 Al and 1 Zr; H to 1 Zr", 0.37]], "structure_Å": "Zr1 0.00 0.00 1.03; C2 -1.55 1.52 1.54; H3 -1.17 1.16 2.54; H4 -2.31 2.27 1.79; Zr(s) -1.97 -1.97 -1.39; Zr(s) 1.93 2.00 -1.39; Al(s) 0.10 -0.10 -1.59; Al(s) -2.65 0.39 0.13; Al(s) -0.43 2.64 0.12; Al(s) 0.64 -2.59 -0.21; Al(s) 2.60 -0.60 -0.21"}, "run_times": ["a search for a fragment's poses with the learned potential PET-MAD (88 atoms): 174 s on 16 vCPUs (Intel Xeon).", "relaxations with a learned potential, and not DFT (88 atoms): 18 s on one shared H100.", "rev-vdW-DF2 relaxation of a slab, 6 runs (84 to 88 atoms): 34 to 283 s each on 16 vCPUs (AMD EPYC, Intel Xeon).", "rev-vdW-DF2 single point on a slab, with a search for lower electronic states, 3 runs (84 to 88 atoms): 63 to 815 s each on 16 vCPUs (AMD EPYC, Intel Xeon).", "r²SCAN+rVV10 single point on a slab, with a search for lower electronic states, 2 runs (84 to 88 atoms): 99 to 186 s each on 16 vCPUs (AMD EPYC, Intel Xeon).", "optB88-vdW single point on a slab, with a search for lower electronic states, 2 runs (84 to 88 atoms): 56 to 88 s each on 16 vCPUs (AMD EPYC, Intel Xeon).", "RPBE single point on a slab, with a search for lower electronic states, 2 runs (84 to 88 atoms): 31 to 40 s each on 16 vCPUs (AMD EPYC, Intel Xeon).", "rev-vdW-DF2 force constants of an adsorbate by finite differences in the DFT code (88 atoms): 497 s on 16 vCPUs (Intel Xeon)."]}